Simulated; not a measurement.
{"series": "A free film of monoclinic (P2₁/c) ZrO2 with (101) faces, 8 layers of cations thick, at its crystal's own lattice, with both faces ended alike", "what_changes": "the ending", "about": "These values are gathered from the members' own records, and the series may have further members that aren't given here. A pair of members is compared in the methods that have both. The methods disagree on it if two put it in opposite orders, each by more than any stated margin, and it's otherwise too close to tell if one is within that margin. Signs are counted likewise. A percentage is null where the mean size is within the margin. Agreement between methods doesn't show that they're right.", "quantities": [{"quantity": "the film's gap, in eV", "methods_and_checks": [{"for": ["bare"], "about": "Single points, in VASP unless another code is named, on r²SCAN+rVV10 structures that the learned potential PET-MAD searched, at 0 K with static nuclei. One-shot HSE06 is HSE06's energy and levels on r²SCAN+rVV10's orbitals, without self-consistency. The crystals' ionisation energies in HSE06, one-shot or self-consistent, against 9 from photoemission on oxides and GaN: 7% off on average (our mark is 10%), and 3 are too large in size; the changes between them are 71% off (mark 50%), and 24 of 27 go the right way. This missed our marks. A search with twice the effort, from another seed, found a lower form, by over 0.02 J/m², in 0 of 40 bare films that keep their phase. The largest gain was 0.00 J/m², or 0% of their mean surface energy. The records give the forms so found, but a film with no such start may have missed as much. One-shot gaps are wider than self-consistent ones by 10% in TiO2, 32% in CeO2, and within 5% of them in our other compounds that had both."}, {"for": ["2 × (H2O taken up) on each face", "3 × (H2O taken up) on each face"], "about": "Single points, in VASP unless another code is named, on r²SCAN+rVV10 structures that the learned potential PET-MAD searched, at 0 K with static nuclei. One-shot HSE06 is HSE06's energy and levels on r²SCAN+rVV10's orbitals, without self-consistency. The crystals' ionisation energies in HSE06, one-shot or self-consistent, against 9 from photoemission on oxides and GaN: 7% off on average (our mark is 10%), and 3 are too large in size; the changes between them are 71% off (mark 50%), and 24 of 27 go the right way. This missed our marks. A search with twice the effort, from another seed, found a lower form, by over 0.02 J/m², in 3 of 34 films with an ending or moved ions that keep their phase. The largest gain was 0.09 J/m², or 8% of their mean surface energy. The records give the forms so found, but a film with no such start may have missed as much. With hydrogen on the faces, the levels depend on which of several nearly tied arrangements is lowest. In 33 of our first 94 watered films with several forms, those within 0.1 eV of each other differed by over 0.5 eV in the vacuum's step, and by up to 1.9 eV, or 30% of an ionisation energy. One-shot gaps are wider than self-consistent ones by 10% in TiO2, 32% in CeO2, and within 5% of them in our other compounds that had both."}], "members": [{"member": "bare", "r²SCAN+rVV10": 4.39, "one-shot HSE06": 5.59, "HSE06": 5.47}, {"member": "2 × (H2O taken up) on each face", "r²SCAN+rVV10": 4.52, "one-shot HSE06": 5.75}, {"member": "3 × (H2O taken up) on each face", "r²SCAN+rVV10": 4.53, "one-shot HSE06": 5.71}], "agreement": {"margin": 0.05, "all methods": {"on_each_member's_sign": {"agree": 3, "disagree": 0}, "on_each_pair's_order": {"agree": 2, "disagree": 0, "too_close_to_tell": 1}}, "one-shot HSE06 against r²SCAN+rVV10": {"on_each_member's_sign": {"agree": 3, "disagree": 0}, "on_each_pair's_order": {"agree": 2, "disagree": 0, "too_close_to_tell": 1}, "mean_difference": 1.2, "mean_absolute_difference_as_percent_of_the_mean_size": 26.9, "mean_absolute_difference_in_changes_between_members_as_percent_of_their_mean_size": 35.7}}}, {"quantity": "the crystal's ionisation energy through the film's faces, as their mean, in eV", "methods_and_checks": [{"for": ["bare"], "about": "Single points, in VASP unless another code is named, on r²SCAN+rVV10 structures that the learned potential PET-MAD searched, at 0 K with static nuclei. One-shot HSE06 is HSE06's energy and levels on r²SCAN+rVV10's orbitals, without self-consistency. The crystals' ionisation energies in HSE06, one-shot or self-consistent, against 9 from photoemission on oxides and GaN: 7% off on average (our mark is 10%), and 3 are too large in size; the changes between them are 71% off (mark 50%), and 24 of 27 go the right way. This missed our marks. A search with twice the effort, from another seed, found a lower form, by over 0.02 J/m², in 0 of 40 bare films that keep their phase. The largest gain was 0.00 J/m², or 0% of their mean surface energy. The records give the forms so found, but a film with no such start may have missed as much. One-shot gaps are wider than self-consistent ones by 10% in TiO2, 32% in CeO2, and within 5% of them in our other compounds that had both."}, {"for": ["2 × (H2O taken up) on each face", "3 × (H2O taken up) on each face"], "about": "Single points, in VASP unless another code is named, on r²SCAN+rVV10 structures that the learned potential PET-MAD searched, at 0 K with static nuclei. One-shot HSE06 is HSE06's energy and levels on r²SCAN+rVV10's orbitals, without self-consistency. The crystals' ionisation energies in HSE06, one-shot or self-consistent, against 9 from photoemission on oxides and GaN: 7% off on average (our mark is 10%), and 3 are too large in size; the changes between them are 71% off (mark 50%), and 24 of 27 go the right way. This missed our marks. A search with twice the effort, from another seed, found a lower form, by over 0.02 J/m², in 3 of 34 films with an ending or moved ions that keep their phase. The largest gain was 0.09 J/m², or 8% of their mean surface energy. The records give the forms so found, but a film with no such start may have missed as much. With hydrogen on the faces, the levels depend on which of several nearly tied arrangements is lowest. In 33 of our first 94 watered films with several forms, those within 0.1 eV of each other differed by over 0.5 eV in the vacuum's step, and by up to 1.9 eV, or 30% of an ionisation energy. One-shot gaps are wider than self-consistent ones by 10% in TiO2, 32% in CeO2, and within 5% of them in our other compounds that had both."}], "members": [{"member": "bare", "r²SCAN+rVV10": 6.2, "one-shot HSE06": 6.93, "HSE06": 6.85}, {"member": "2 × (H2O taken up) on each face", "r²SCAN+rVV10": 7.12, "one-shot HSE06": 7.86}, {"member": "3 × (H2O taken up) on each face", "r²SCAN+rVV10": 6.18, "one-shot HSE06": 6.91}], "agreement": {"margin": 0.05, "all methods": {"on_each_member's_sign": {"agree": 3, "disagree": 0}, "on_each_pair's_order": {"agree": 2, "disagree": 0, "too_close_to_tell": 1}}, "one-shot HSE06 against r²SCAN+rVV10": {"on_each_member's_sign": {"agree": 3, "disagree": 0}, "on_each_pair's_order": {"agree": 2, "disagree": 0, "too_close_to_tell": 1}, "mean_difference": 0.733, "mean_absolute_difference_as_percent_of_the_mean_size": 11.3, "mean_absolute_difference_in_changes_between_members_as_percent_of_their_mean_size": 1.1}}}, {"quantity": "the mean surface stress, in N/m", "methods_and_checks": [{"for": ["bare"], "about": "Single points, in VASP unless another code is named, on r²SCAN+rVV10 structures that the learned potential PET-MAD searched, at 0 K with static nuclei. One-shot HSE06 is HSE06's energy and levels on r²SCAN+rVV10's orbitals, without self-consistency. It hasn't been checked against measurements. A search with twice the effort, from another seed, found a lower form, by over 0.02 J/m², in 0 of 40 bare films that keep their phase. The largest gain was 0.00 J/m², or 0% of their mean surface energy. The records give the forms so found, but a film with no such start may have missed as much."}, {"for": ["2 × (H2O taken up) on each face", "3 × (H2O taken up) on each face"], "about": "Single points, in VASP unless another code is named, on r²SCAN+rVV10 structures that the learned potential PET-MAD searched, at 0 K with static nuclei. One-shot HSE06 is HSE06's energy and levels on r²SCAN+rVV10's orbitals, without self-consistency. It hasn't been checked against measurements. A search with twice the effort, from another seed, found a lower form, by over 0.02 J/m², in 3 of 34 films with an ending or moved ions that keep their phase. The largest gain was 0.09 J/m², or 8% of their mean surface energy. The records give the forms so found, but a film with no such start may have missed as much."}], "members": [{"member": "bare", "r²SCAN+rVV10": 0.72}, {"member": "2 × (H2O taken up) on each face", "r²SCAN+rVV10": 0.24}, {"member": "3 × (H2O taken up) on each face", "r²SCAN+rVV10": 0.21}]}, {"quantity": "the mean surface energy of its two faces, against free H2O at 0 K, in J/m²", "methods_and_checks": ["Single points, in VASP unless another code is named, on r²SCAN+rVV10 structures that the learned potential PET-MAD searched, at 0 K with static nuclei. One-shot HSE06 is HSE06's energy and levels on r²SCAN+rVV10's orbitals, without self-consistency. r²SCAN+rVV10's adsorption energies of water, with no vibrations, against 10 heats measured on oxides' powders: 39% off on average (our mark is 25%), and 10 are too large in size; the changes between them are 59% off (mark 50%), and 26 of 33 go the right way. This missed our marks. r²SCAN+rVV10's adsorption energies of water and ammonia, with no vibrations, against 6 from thermal desorption off single faces of TiO2 and MgO: 24% off on average (our mark is 25%), and 5 are too large in size; the changes between them are 40% off (mark 50%), and 6 of 6 go the right way. This met our marks. r²SCAN+rVV10's surface energies with water, against 7 measured on powders: 62% off on average (our mark is 25%), and 0 are too large in size; the changes between them are 92% off (mark 50%), and 13 of 17 go the right way. This missed our marks. A search with twice the effort, from another seed, found a lower form, by over 0.02 J/m², in 3 of 34 films with an ending or moved ions that keep their phase. The largest gain was 0.09 J/m², or 8% of their mean surface energy. The records give the forms so found, but a film with no such start may have missed as much."], "members": [{"member": "2 × (H2O taken up) on each face", "r²SCAN+rVV10": 0.43, "r²SCAN": 0.303, "PBEsol": 0.278, "LDA": 0.225, "one-shot HSE06": 0.297}, {"member": "3 × (H2O taken up) on each face", "r²SCAN+rVV10": 0.065, "r²SCAN": -0.011, "PBEsol": -0.036, "LDA": -0.213, "one-shot HSE06": 0.042}], "agreement": {"margin": 0.02, "all methods": {"on_each_member's_sign": {"agree": 1, "disagree": 1}, "on_each_pair's_order": {"agree": 1, "disagree": 0}}, "r²SCAN against r²SCAN+rVV10": {"on_each_member's_sign": {"agree": 1, "disagree": 0, "too_close_to_tell": 1}, "on_each_pair's_order": {"agree": 1, "disagree": 0}, "mean_difference": -0.102, "mean_absolute_difference_as_percent_of_the_mean_size": 41.0, "mean_absolute_difference_in_changes_between_members_as_percent_of_their_mean_size": 14.0}, "PBEsol against r²SCAN+rVV10": {"on_each_member's_sign": {"agree": 1, "disagree": 1}, "on_each_pair's_order": {"agree": 1, "disagree": 0}, "mean_difference": -0.127, "mean_absolute_difference_as_percent_of_the_mean_size": 51.1, "mean_absolute_difference_in_changes_between_members_as_percent_of_their_mean_size": 14.0}, "LDA against r²SCAN+rVV10": {"on_each_member's_sign": {"agree": 1, "disagree": 1}, "on_each_pair's_order": {"agree": 1, "disagree": 0}, "mean_difference": -0.241, "mean_absolute_difference_as_percent_of_the_mean_size": 97.6, "mean_absolute_difference_in_changes_between_members_as_percent_of_their_mean_size": 20.0}, "one-shot HSE06 against r²SCAN+rVV10": {"on_each_member's_sign": {"agree": 2, "disagree": 0}, "on_each_pair's_order": {"agree": 1, "disagree": 0}, "mean_difference": -0.078, "mean_absolute_difference_as_percent_of_the_mean_size": 31.5, "mean_absolute_difference_in_changes_between_members_as_percent_of_their_mean_size": 30.1}}}, {"quantity": "the film's energy over the compound's usual crystal, against free H2O at 0 K, in meV per cation", "methods_and_checks": ["Single points, in VASP unless another code is named, on r²SCAN+rVV10 structures that the learned potential PET-MAD searched, at 0 K with static nuclei. One-shot HSE06 is HSE06's energy and levels on r²SCAN+rVV10's orbitals, without self-consistency. r²SCAN+rVV10's adsorption energies of water, with no vibrations, against 10 heats measured on oxides' powders: 39% off on average (our mark is 25%), and 10 are too large in size; the changes between them are 59% off (mark 50%), and 26 of 33 go the right way. This missed our marks. r²SCAN+rVV10's adsorption energies of water and ammonia, with no vibrations, against 6 from thermal desorption off single faces of TiO2 and MgO: 24% off on average (our mark is 25%), and 5 are too large in size; the changes between them are 40% off (mark 50%), and 6 of 6 go the right way. This met our marks. r²SCAN+rVV10's surface energies with water, against 7 measured on powders: 62% off on average (our mark is 25%), and 0 are too large in size; the changes between them are 92% off (mark 50%), and 13 of 17 go the right way. This missed our marks. A search with twice the effort, from another seed, found a lower form, by over 0.02 J/m², in 3 of 34 films with an ending or moved ions that keep their phase. The largest gain was 0.09 J/m², or 8% of their mean surface energy. The records give the forms so found, but a film with no such start may have missed as much."], "members": [{"member": "2 × (H2O taken up) on each face", "r²SCAN+rVV10": 139.2, "r²SCAN": 98.1, "PBEsol": 90.1, "LDA": 72.8, "one-shot HSE06": 96.1}, {"member": "3 × (H2O taken up) on each face", "r²SCAN+rVV10": 21.2, "r²SCAN": -3.7, "PBEsol": -11.8, "LDA": -68.9, "one-shot HSE06": 13.5}], "agreement": {"margin": 3.0, "all methods": {"on_each_member's_sign": {"agree": 1, "disagree": 1}, "on_each_pair's_order": {"agree": 1, "disagree": 0}}, "r²SCAN against r²SCAN+rVV10": {"on_each_member's_sign": {"agree": 1, "disagree": 1}, "on_each_pair's_order": {"agree": 1, "disagree": 0}, "mean_difference": -33.0, "mean_absolute_difference_as_percent_of_the_mean_size": 41.1, "mean_absolute_difference_in_changes_between_members_as_percent_of_their_mean_size": 13.7}, "PBEsol against r²SCAN+rVV10": {"on_each_member's_sign": {"agree": 1, "disagree": 1}, "on_each_pair's_order": {"agree": 1, "disagree": 0}, "mean_difference": -41.0, "mean_absolute_difference_as_percent_of_the_mean_size": 51.2, "mean_absolute_difference_in_changes_between_members_as_percent_of_their_mean_size": 13.6}, "LDA against r²SCAN+rVV10": {"on_each_member's_sign": {"agree": 1, "disagree": 1}, "on_each_pair's_order": {"agree": 1, "disagree": 0}, "mean_difference": -78.2, "mean_absolute_difference_as_percent_of_the_mean_size": 97.6, "mean_absolute_difference_in_changes_between_members_as_percent_of_their_mean_size": 20.1}, "one-shot HSE06 against r²SCAN+rVV10": {"on_each_member's_sign": {"agree": 2, "disagree": 0}, "on_each_pair's_order": {"agree": 1, "disagree": 0}, "mean_difference": -25.4, "mean_absolute_difference_as_percent_of_the_mean_size": 31.7, "mean_absolute_difference_in_changes_between_members_as_percent_of_their_mean_size": 30.0}}}, {"quantity": "the energy of the change from the bare film, against free H2O at 0 K, in eV for each (H2O taken up)", "methods_and_checks": ["Single points, in VASP unless another code is named, on r²SCAN+rVV10 structures that the learned potential PET-MAD searched, at 0 K with static nuclei. One-shot HSE06 is HSE06's energy and levels on r²SCAN+rVV10's orbitals, without self-consistency. r²SCAN+rVV10's adsorption energies of water, with no vibrations, against 10 heats measured on oxides' powders: 39% off on average (our mark is 25%), and 10 are too large in size; the changes between them are 59% off (mark 50%), and 26 of 33 go the right way. This missed our marks. r²SCAN+rVV10's adsorption energies of water and ammonia, with no vibrations, against 6 from thermal desorption off single faces of TiO2 and MgO: 24% off on average (our mark is 25%), and 5 are too large in size; the changes between them are 40% off (mark 50%), and 6 of 6 go the right way. This met our marks. r²SCAN+rVV10's surface energies with water, against 7 measured on powders: 62% off on average (our mark is 25%), and 0 are too large in size; the changes between them are 92% off (mark 50%), and 13 of 17 go the right way. This missed our marks. A search with twice the effort, from another seed, found a lower form, by over 0.02 J/m², in 3 of 34 films with an ending or moved ions that keep their phase. The largest gain was 0.09 J/m², or 8% of their mean surface energy. The records give the forms so found, but a film with no such start may have missed as much."], "members": [{"member": "2 × (H2O taken up) on each face", "r²SCAN+rVV10": -1.943, "r²SCAN": -1.805, "PBEsol": -1.725, "LDA": -2.116, "one-shot HSE06": -1.655}, {"member": "3 × (H2O taken up) on each face", "r²SCAN+rVV10": -1.61, "r²SCAN": -1.475, "PBEsol": -1.422, "LDA": -1.789, "one-shot HSE06": -1.323}], "agreement": {"margin": 0.03, "all methods": {"on_each_member's_sign": {"agree": 2, "disagree": 0}, "on_each_pair's_order": {"agree": 1, "disagree": 0}}, "r²SCAN against r²SCAN+rVV10": {"on_each_member's_sign": {"agree": 2, "disagree": 0}, "on_each_pair's_order": {"agree": 1, "disagree": 0}, "mean_difference": 0.137, "mean_absolute_difference_as_percent_of_the_mean_size": 7.7, "mean_absolute_difference_in_changes_between_members_as_percent_of_their_mean_size": 0.9}, "PBEsol against r²SCAN+rVV10": {"on_each_member's_sign": {"agree": 2, "disagree": 0}, "on_each_pair's_order": {"agree": 1, "disagree": 0}, "mean_difference": 0.203, "mean_absolute_difference_as_percent_of_the_mean_size": 11.4, "mean_absolute_difference_in_changes_between_members_as_percent_of_their_mean_size": 9.0}, "LDA against r²SCAN+rVV10": {"on_each_member's_sign": {"agree": 2, "disagree": 0}, "on_each_pair's_order": {"agree": 1, "disagree": 0}, "mean_difference": -0.176, "mean_absolute_difference_as_percent_of_the_mean_size": 9.9, "mean_absolute_difference_in_changes_between_members_as_percent_of_their_mean_size": 1.8}, "one-shot HSE06 against r²SCAN+rVV10": {"on_each_member's_sign": {"agree": 2, "disagree": 0}, "on_each_pair's_order": {"agree": 1, "disagree": 0}, "mean_difference": 0.288, "mean_absolute_difference_as_percent_of_the_mean_size": 16.2, "mean_absolute_difference_in_changes_between_members_as_percent_of_their_mean_size": 0.3}}}]}